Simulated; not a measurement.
{"formula": "CoS2O6F2", "space_group": "P-3", "property": "electronic permittivity and Born charges", "method": {"name": "HSE06 perturbation theory, with the ions held, on the structure from r²SCAN+U+rVV10 (U = 2.3 eV on Co), in its magnetic order", "program": "dft", "known_error": "In our tests of HSE06 on 15 magnetic insulators, beside four in which it gave no value or didn't finish, the electronic permittivity was typically 6% from the measured one, and no crystal's mean error was much over 10%, except in two compounds of Eu, whose values were 20 and 51% too high, but no tested crystal was made of layers or chains."}, "notes": ["The indices and the reflectance, at normal incidence, hold well below the gap and above the vibrations, and the polarisability is by Clausius and Mossotti's relation. A single permittivity is a mean over directions, and the single index and the reflectance follow from the mean electronic permittivity. The principal indices are listed lowest first, and the birefringence is their spread.", "Tensors have x along a and y in the plane of a and b, and a Born tensor is that of the atom at its site's listed position, with a row for each direction of the field.", "The structure's stability wasn't tested in HSE06.", "The remaining notes are on the crystal's structure and ground state.", "In our tests on oxides, the gap in r²SCAN with a U missed measured ones by 0.5 eV on average, and was about as often too wide as too narrow.", "r²SCAN+U+rVV10 can choose the wrong magnetic order, or give one to a crystal that really has none."], "caution": "The crystal's structure or ground state is in some doubt; see the notes after the results.", "values": {"electronic_permittivity": 2.32, "refractive_index": 1.52, "principal_refractive_indices": [1.474, 1.549, 1.549], "birefringence": 0.075, "reflectance_below_the_gap": 0.043, "electronic_polarisability_Å3_per_formula_unit": 10.4, "electronic_permittivity_tensor": [[2.4, 0, 0], [0, 2.4, 0], [0, 0, 2.17]], "born_charges_e": [{"site": "Co", "mean": 2.4, "tensor": [[2.58, 0.32, 0], [-0.32, 2.58, 0], [0, 0, 2.04]]}, {"site": "S", "mean": 3.64, "tensor": [[3.81, -0.4, 0], [0.4, 3.81, 0], [0, 0, 3.29]]}, {"site": "O", "mean": -1.33, "tensor": [[-1.0, -0.2, -0.04], [-0.33, -2.08, -0.44], [-0.06, -0.44, -0.89]]}, {"site": "F", "mean": -0.86, "tensor": [[-0.47, 0.04, 0], [-0.04, -0.47, 0], [0, 0, -1.63]]}]}, "structure": {"cell": {"a": 4.958, "c": 6.661}, "sites": [["Co", "1a", 0, 0, 0], ["S", "2d", "1/3", "2/3", 0.2318], ["O", "6g", 0.0652, 0.3692, 0.1812], ["F", "2d", "1/3", "2/3", 0.4655]], "relaxed_in": "r²SCAN+U+rVV10 (U = 2.3 eV on Co)", "starting_structure": "a guess, made by putting other elements into another crystal's structure, and relaxing or resizing it with learned potentials"}, "ground_state": {"method": "r²SCAN+U+rVV10", "program": "dft", "energy_above_hull_meV_per_atom": 0, "magnetic_order": "ferromagnetic", "kind_of_order_is_decided_in_this_method": false}, "notes_on_the_results": {"notes": ["The remaining notes are on the crystal's structure and ground state.", "The magnetic order is undecided, since the lowest states are too close to rank with confidence."]}, "run_times": {"this_property": ["HSE06 single point (11 atoms, 18 k-points, spin-polarised): 27 s on 16 vCPUs (AMD EPYC).", "HSE06 DFPT permittivity and Born charges with their ground state (11 atoms, 18 k-points, further k-points of its own for the field's response, spin-polarised): 76 s on 16 vCPUs (AMD EPYC).", "Together these used 27 vCPU-minutes."]}}